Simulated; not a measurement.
{"formula": "CaSb2F8", "space_group": "C2/m", "property": "dielectric response", "method": {"name": "r²SCAN perturbation theory for the field, and r²SCAN+rVV10 finite displacements for the vibrations, at 0 K", "program": "dft", "known_error": "In our tests against measurements, in r²SCAN, electronic permittivities of main-group and closed-shell compounds were typically 4% too high (65 crystals), and static ones under 20 were 4% off (85, mostly measured at room temperature)."}, "notes": ["The indices and the reflectance, at normal incidence, hold well below the gap and above the vibrations, and the polarisability is by Clausius and Mossotti's relation. A single permittivity is a mean over directions, and the single index and the reflectance follow from the mean electronic permittivity. The principal indices are listed lowest first, and the birefringence is their spread.", "Tensors have x along a and y in the plane of a and b, and a Born tensor is that of the atom at its site's listed position, with a row for each direction of the field. An element's sites are numbered in the structure's order.", "The listed frequencies are harmonic, at Γ and transverse, with each degenerate set given once. Stability away from Γ wasn't calculated.", "The values leave out spin–orbit coupling.", "The remaining notes are on the crystal's structure and ground state.", "The gap of a halide in r²SCAN+rVV10 is typically 25 to 35% too narrow, by our tests."], "values": {"static_permittivity": 13.0, "electronic_permittivity": 2.58, "ionic_permittivity": 10.4, "refractive_index": 1.61, "principal_refractive_indices": [1.549, 1.631, 1.634], "birefringence": 0.085, "reflectance_below_the_gap": 0.054, "electronic_polarisability_Å3_per_formula_unit": 14.0, "static_permittivity_tensor": [[9.91, 0, 4.2], [0, 20.4, 0], [4.2, 0, 8.63]], "electronic_permittivity_tensor": [[2.54, 0, 0.13], [0, 2.67, 0], [0.13, 0, 2.52]], "born_charges_e": [{"site": "Ca", "mean": 2.62, "tensor": [[2.74, 0, -0.05], [0, 2.74, 0], [0.29, 0, 2.39]]}, {"site": "Sb", "mean": 3.73, "tensor": [[3.24, 0, 0.49], [0, 4.45, 0], [0.37, 0, 3.49]]}, {"site": "F1", "mean": -1.17, "tensor": [[-2.18, 0, 0.41], [0, -0.61, 0], [0.13, 0, -0.71]]}, {"site": "F2", "mean": -1.21, "tensor": [[-1.04, 0, -0.46], [0, -0.54, 0], [-0.18, 0, -2.05]]}, {"site": "F3", "mean": -1.33, "tensor": [[-0.69, 0.1, -0.2], [0.06, -2.34, -0.37], [-0.23, -0.12, -0.96]]}], "infrared_active_frequencies_cm-1": [69, 83, 99, 134, 182, 203, 240, 260, 264, 278, 292, 335, 422, 459, 531], "permittivity_that_each_adds": [3.87, 0.25, 2.57, 0.3, 0.53, 0.5, 0.16, 0.34, 0.18, 0.07, 0.26, 0.9, 0.01, 0.29, 0.2], "other_optical_frequencies_cm-1": [69, 105, 105, 105, 136, 169, 214, 247, 261, 271, 328, 346, 432, 477, 546], "highest_polar_longitudinal_frequency_cm-1": 602}, "structure": {"cell": {"a": 9.615, "b": 7.192, "c": 5.158, "beta": 106.9}, "sites": [["Ca", "2a", 0, 0, 0], ["Sb", "4i", 0.3389, 0, 0.6805], ["F", "4i", 0.1377, 0, 0.7041], ["F", "4i", 0.3891, 0, 0.0806], ["F", "8j", 0.1554, 0.2121, 0.2395]], "relaxed_in": "r²SCAN+rVV10", "starting_structure": "a calculated one from the Alexandria database"}, "ground_state": {"method": "r²SCAN+rVV10", "program": "dft", "energy_above_hull_meV_per_atom": 23, "magnetic_order": "none"}, "notes_on_the_results": {"notes": ["Light that passes straight through the layers has indices of 1.591 and 1.634, which differ by 0.042.", "For a field straight across the layers the static permittivity is 8.63. Of the 10.4 that the ions add to the mean permittivity, 3.87 comes from the vibration at 69 cm⁻¹ (kinetic energy 86% F and 13% Ca), 2.57 from that at 99 cm⁻¹ (77% F, 13% Ca and 10% Sb) and 0.90 from that at 335 cm⁻¹ (75% F and 24% Ca). The polar vibrations' mean frequency, weighted by what each adds and taken over inverse squares, is 94 cm⁻¹.", "The lowest optical vibration's kinetic energy is 85% F and 15% Sb, and the highest one's 90% F and 10% Sb.", "The structure's symmetry forbids piezoelectricity."]}, "run_times": {"this_property": ["r²SCAN+rVV10 finite-difference Γ-point phonons with their ground state (11 atoms, 60 k-points): 37 s on 16 vCPUs (AMD EPYC).", "r²SCAN DFPT permittivity and Born charges with their ground state (11 atoms, 60 k-points, further k-points of its own for the field's response): 9 s on 16 vCPUs (AMD EPYC).", "Together these used 12 vCPU-minutes."]}}